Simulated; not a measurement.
{"formula": "Cs2BeO2", "space_group": "C2/m", "property": "relaxed structure and formation energy", "method": {"name": "r²SCAN", "program": "dft", "known_error": "On oxides and halides in our tests, it missed measured formation enthalpies by 0.07 eV per atom and volumes by 1% on average. Its competing phases and elements may have used any of our builds. Put on one zero, their energies agreed within 0.13 meV per atom in nine of ten, but about one magnetic run in fifty ended in another state."}, "notes": ["A learned potential took the relaxation's first steps, and DFT finished it. No distortion of lower symmetry was looked for, except any that an order of spins or orbitals brings, so the crystal may be unstable against one.", "The hull is built from a list of measured and predicted phases of these elements, in the same method. Most of those were relaxed by a learned potential and then loosely by DFT, which in a few left the potential's cell as it was.", "A label such as Cs1 counts that element's sites, in the structure's order.", "The formation energy is relative to bcc Cs, hcp Be and O₂ molecules.", "The gap in r²SCAN is typically 20 to 30% too narrow, by our tests."], "values": {"formation_energy_eV_per_atom": -1.952, "energy_above_hull_meV_per_atom": 0, "cohesive_energy_eV_per_atom": 4.12, "band_gap_eV": 2.99, "gap_is_direct": false, "least_direct_gap_eV": 3.09, "density_g_per_cm3": 4.43, "volume_Å3_per_atom": 23.03, "magnetic_order": "none", "dimensions_of_bonding": 3, "is_polar": false, "nearest_neighbours_Å": {"Be–O": 1.5, "Cs–O": 2.84}, "neighbours": {"Cs1": "4 O (1 at 2.85, 1 at 2.91 and 2 at 3.01 Å) [CsO₄, with angles of 58, 96, 100 and 160°]", "Cs2": "5 O at 2.84 to 3.30 Å", "Be": "3 O (1 at 1.50, 1 at 1.59 and 1 at 1.61 Å) [distorted BeO₃ trigonal plane]", "O1": "2 Be at 1.59 and 1.61 Å (79° apart) and 4 Cs (1 at 2.91, 1 at 3.24 and 2 at 3.30 Å)", "O2": "1 Be at 1.50 Å and 5 Cs at 2.84 to 3.04 Å"}, "shortest_distances_of_other_pairs_Å": {"Be–Be": 2.04, "Cs–Be": 3.19, "Cs–Cs": 3.84}, "lowest_mixture_of_other_formulas": [{"formula": "Cs4Be3O5", "space_group": "C2/c", "share_of_atoms": 0.6, "formation_energy_eV_per_atom": -2.132, "structure_is_by_analogy": true}, {"formula": "Cs4BeO3", "space_group": "P2_1/c", "share_of_atoms": 0.4, "formation_energy_eV_per_atom": -1.638, "structure_is_by_analogy": true}], "energy_above_that_mixture_meV_per_atom": -18}, "structure": {"cell": {"a": 12.461, "b": 5.927, "c": 8.653, "beta": 133.9}, "sites": [["Cs", "4i", 0.1224, 0, 0.3039], ["Cs", "4i", 0.2811, 0, 0.8805], ["Be", "4i", 0.4712, 0, 0.585], ["O", "4i", 0.3681, 0, 0.3304], ["O", "4i", 0.4246, 0, 0.7053]], "relaxed_in": "r²SCAN", "before_relaxation": {"source": "a calculated one from the Alexandria database", "space_group": "C2/m", "cell": {"a": 12.532, "b": 6.069, "c": 8.703, "beta": 133.08}, "sites": [["Cs", "4i", 0.1268, 0, 0.3103], ["Cs", "4i", 0.2858, 0, 0.8879], ["Be", "4i", 0.4709, 0, 0.5852], ["O", "4i", 0.3697, 0, 0.333], ["O", "4i", 0.4234, 0, 0.7052]]}}, "notes_on_the_results": {"notes": ["Through its 3 O, Be shares an edge with 1 Be. That count leaves out Cs.", "Another structure of this formula, one from the Materials Project in space group P2_1/c, lies 4 meV per atom below the crystal, which counts as a tie, and its volume is about 3% smaller.", "No moments survive from a start with parallel spins.", "The band gap is indirect, from the zone-boundary point k = (0, 0, 0.5) to Γ. The least direct gap lies at Γ. Here k is in the reciprocal axes of the conventional cell."]}, "run_times": {"relaxation_and_ground_state": ["The learned potential PET-MAD, first guess at the structure, which DFT may not use (10 atoms): 12 s on 4 vCPUs (AMD EPYC).", "r²SCAN single point, 2 runs (10 atoms): 12 s (45 k-points, spin-polarised) and 23 s (180 k-points) on 4 vCPUs (Intel Xeon).", "r²SCAN relaxation (10 atoms, 45 k-points, 5 steps): 17 s on 4 vCPUs (Intel Xeon).", "r²SCAN single point with band energies, 2 runs (10 atoms, 45 k-points): 11 s (bands at 10 k-points) and 18 s (bands at 79 k-points) on 4 vCPUs (Intel Xeon).", "Together these used 6.2 vCPU-minutes."]}}